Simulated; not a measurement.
{"formula": "BaHgSe2", "space_group": "Pmc2_1", "property": "point defect", "of": {"defect": "F on Se's site", "site": ["Se", "2b", 0.5, 0.0164, 0.2755]}, "method": {"name": "HSE06 supercell at one k-point, with the atoms held where r²SCAN+rVV10 left them after a search in PBEsol, and corrected for its size", "program": "VASP 6.6.1, with our DFT code for the band gap and the permittivities, and pydefect 0.10.1 for the correction"}, "notes": ["Charges from +1 to −1 were calculated, in a supercell of 64 atoms whose images lie 11.6 Å apart. There, at one mean-value k-point, away from Γ, VASP relaxed 13 defect structures with PBEsol, and then, with r²SCAN+rVV10, the best at each charge that the defect held. A relaxation stops, often at its first step in the second functional, once it is predicted to gain under 4 meV more in the first or 8 meV in the second, and that gain is counted. One that runs out of steps may have up to 50 meV left. The size correction (after Kumagai and Oba) uses a static permittivity of 13.6 to 16.4 by axis. Of three sites it is on the one that is lowest at a charge of +1, by 0.37 and 0.41 eV in PBEsol. Its other charges were started only there, and on another site its levels may differ. Of the four sites that Se has, only three were calculated.", "Only the nearest neighbours are listed, so longer bonds may be left out.", "The remaining notes are on the crystal's structure and ground state.", "Without spin–orbit coupling, a narrow gap in r²SCAN+rVV10 of a compound of Sb, Te, Hg or Tl can be too wide as well as too narrow."], "structure": {"cell": {"a": 4.374, "b": 14.906, "c": 7.608}, "sites": [["Ba", "2a", 0, 0.1012, 0], ["Ba", "2a", 0, 0.3916, 0.3201], ["Hg", "2b", 0.5, 0.1433, 0.5066], ["Hg", "2b", 0.5, 0.3515, 0.8395], ["Se", "2a", 0, 0.2263, 0.621], ["Se", "2b", 0.5, 0.0164, 0.2755], ["Se", "2b", 0.5, 0.2603, 0.1116], ["Se", "2b", 0.5, 0.4701, 0.6113]], "relaxed_in": "r²SCAN+rVV10", "starting_structure": "a measured one from the Crystallography Open Database"}, "values": {"host_band_gap_eV": 1.56, "stable_charges": [1, -1], "transition_levels": [{"charges": "+1/-1", "above_valence_band_eV": 1.18, "below_conduction_band_eV": 0.38}]}, "ground_state": {"method": "r²SCAN+rVV10", "program": "our DFT code", "energy_above_hull_meV_per_atom": 0, "magnetic_order": "none"}, "notes_on_the_results": {"notes": ["VASP then ran HSE06 on three of the defect's structures and on the perfect cell, with the atoms held. Those are the states that were stable in r²SCAN or might become so, and the hybrid hasn't tested any other charge. The valence-band top is the perfect cell's highest level, moved by r²SCAN's step from its k-point to the true top, and the gap of 1.6 eV is HSE06's by our DFT code. These values leave out spin–orbit coupling, which narrows the ground state's gap by 0.08 eV.", "As the Fermi level rises through the gap, the defect's charge goes from +1 to −1. (+1/−1) lies 1.18 eV above the valence-band top and 0.38 eV below the conduction-band bottom. It takes more than one electron at once (negative U), and there the charge 0 lies 0.25 eV higher.", "Counting from the valence-band top, the study from r²SCAN+rVV10's energies, in the same gap, has (+1/−1) at 1.06 eV.", "At a charge of +1, it has 2 Ba at 2.62 Å and 1 Hg at 2.82 Å, where Se had 2 Hg at 2.58 to 3.14 Å and 4 Ba at 3.28 Å (of which 2 Ba are now 3.78 Å away and 1 Hg is now 3.77 Å away), and lies 0.8 Å off the site, and one Hg atom has moved 0.7 Å away from the defect's site. At a charge of −1, it has 2 Ba at 2.54 Å and 2 Hg at 2.63 to 3.08 Å, where Se had 2 Hg at 2.58 to 3.14 Å and 4 Ba at 3.28 Å (of which 2 Ba are now 4.13 to 4.16 Å away), and lies 1.3 Å off the site."], "on_the_method": {"known_error": "Twenty donors' levels were 0.13 eV from measured ones on average, but the eight deeper than 0.1 eV were 0.3 off and the worst 1.2."}}, "run_times": {"this_property": ["Our DFT code, r²SCAN single point, 2 runs (16 atoms): 19 s (24 k-points) and 53 s (80 k-points) on 4 vCPUs (AMD EPYC).", "Our DFT code, r²SCAN single point with band energies (16 atoms, 24 k-points, bands at 44 k-points): 22 s on 16 vCPUs (Intel Xeon).", "Our DFT code, r²SCAN single point with band energies, 2 runs (16 atoms, 24 k-points): 22 s (bands at 7 k-points) and 26 s (bands at 8 k-points) on 4 vCPUs (AMD EPYC).", "Our DFT code, HSE06 single point with band energies (16 atoms, 30 k-points, bands at 2 k-points): 3.6 min on 32 vCPUs (Intel Xeon).", "Our DFT code, r²SCAN single point with band energies (16 atoms, 40 k-points, bands at 4 k-points): 28 s on 4 vCPUs (AMD EPYC).", "Our DFT code, r²SCAN DFPT Γ-point phonons, permittivity and Born charges with their ground state (16 atoms, 60 k-points, 180-point k-mesh for the density and further k-points of its own for the field's response): 4.5 min on 16 vCPUs (AMD EPYC).", "pydefect, finite-size charge corrections, 13 runs: 2 to 3 s each on 4 vCPUs, summing to 28 s.", "Its runs, timed or not, include those on the perfect crystal, and the semilocal search for the defect's structures."]}}